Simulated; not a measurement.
{"formula": "ZrO2", "space_group": "P2_1/c", "property": "point defect", "of": {"defect": "Gd on Zr's site"}, "method": {"name": "DD-RSH-CAM supercell at one k-point, with the atoms relaxed from where r²SCAN left them after a search in PBEsol, and corrected for its size, with r²SCAN's changes of energy in a larger supercell of 144 atoms, with the 4f electrons of Gd held in the core, as many as Gd³⁺ has", "program": "VASP 6.6.1, with our DFT code for the band gap and the permittivities, and pydefect 0.10.1 for the correction", "known_error": "This sort of defect wasn't checked systematically, but donors' levels deeper than 0.1 eV were 0.4 eV from measured ones on average, and anion vacancies' 0.2 eV; any level at which the 4f shell of Gd gains or loses an electron is missing, and so is any charge that needs one; those tests had no larger supercell and no relaxation in the hybrid. This method failed a later check on impurities of many sorts, though it would have passed without the cases in Ge. It missed 6 of 24 measured levels, and we allowed at most a fifth. With each missed one put at a band edge, it was off by 19% of the gap on average, and a guess of mid-gap by 28%. That leaves out 82 more, which it hadn't settled or hadn't been run for. Of the 17 in hosts other than Ge it missed 3, and was off by 14%, against that guess's 25%."}, "notes": ["Charges from +1 to −1 were calculated, in a supercell of 72 atoms whose images lie 9.6 Å apart. There, at one mean-value k-point, away from Γ, VASP relaxed 29 defect structures with PBEsol, and then, with r²SCAN, the best at each charge that the defect held. A relaxation stops, often at its first step in the second functional, once it is predicted to gain under 4 meV more in the first or 8 meV in the second, and that gain is counted. One that runs out of steps may have up to 50 meV left. The size correction (after Kumagai and Oba) uses a static permittivity of 17 to 23 by axis.", "The 4f electrons of Gd are held in the core, so any band edge, level or trapping that they would bring is left out.", "This Gd has no valence electron left to give once the defect's charge is −1, so at +1 the further holes are on the host's atoms. Only the nearest neighbours are listed, so longer bonds may be left out.", "The remaining notes are on the crystal's structure and ground state.", "The gap in r²SCAN is typically 20 to 30% too narrow, by our tests."], "caution": "Some of these results are doubtful; see the notes after them.", "structure": {"cell": {"a": 5.154, "b": 5.225, "c": 5.332, "beta": 99.41}, "sites": [["Zr", "4e", 0.2239, 0.0422, 0.2903], ["O", "4e", 0.0503, 0.7427, 0.5222], ["O", "4e", 0.4313, 0.1674, 0.6551]], "relaxed_in": "r²SCAN", "starting_structure": "a measured one from the Crystallography Open Database"}, "values": {"host_band_gap_eV": 6.27, "stable_charges": null, "transition_levels": [{"charges": "+1/-1", "above_valence_band_eV": null, "below_conduction_band_eV": null}]}, "ground_state": {"method": "r²SCAN", "program": "our DFT code", "energy_above_hull_meV_per_atom": 0, "magnetic_order": "none"}, "notes_on_the_results": {"notes": ["VASP then relaxed the perfect cell and three of the defect's structures in DD-RSH-CAM, on the same lattice. The perfect cell's atoms moved by up to 0.05 Å, which gained 0.12 eV, and the defect's structures were given the same moves beforehand. The valence-band top is the perfect cell's highest level, moved by r²SCAN's step from its k-point to the true top. The gap of 6.27 eV is DD-RSH-CAM's by our DFT code on r²SCAN's structure, plus the 0.11 eV by which relaxing widened it at the cell's k-point. DD-RSH-CAM's share of exact exchange falls from 100% at short range to 21% at long range, which is the inverse of the crystal's electronic permittivity, and is half way between at 0.3 Å. Where a band edge is made of d levels whose shell isn't full, DD-RSH-CAM's gap can be far too wide: by 1 to 3 eV in the monoxides from MnO to NiO (Liu et al., 2020, J. Phys.: Condens. Matter 32, 015502). In our tests it is 0.7 eV too wide in TiO₂, whose shell is empty, and in LiCoO₂, whose cobalt has no moment, it is 6.5 eV where HSE06 gives 4.2.", "The study in r²SCAN has these doubts. At a charge of +1, but for the move of the valence-band top to HSE06's, holes are bound hardly more deeply than in the perfect crystal, if at all, and may lie on the host. So that charge isn't counted. Whether a charge more positive than −1 is stable isn't known, since that turns on an energy that this method can't give. The hybrid started only from its structures, so a level beside a charge of +1 isn't settled here either.", "With r²SCAN, VASP also relaxed the states that are stable or nearly so in a larger supercell, of 144 atoms whose images lie 12.5 Å apart, and corrected them likewise. That changed their energies by +0.08 eV at +1, −0.02 eV at 0 and −0.02 eV at −1. DD-RSH-CAM wasn't run in that cell, and its energies at those charges are given the same changes.", "As the Fermi level rises through the gap, the defect's charge seems to go from +1 to −1. (+1/−1) isn't settled, and came out 1.56 eV above the valence-band top and 4.72 eV below the conduction-band bottom. It takes more than one electron at once (negative U), and there the charge 0 lies 0.18 eV higher.", "Counting from the valence-band top, the study from r²SCAN's energies, in HSE06's gap of 5.2 eV, has (+1/−1) at 0.79 eV. That puts (+1/−1) 4.42 eV below HSE06's conduction-band bottom. Not all of that study's levels are settled.", "At a charge of −1, it has 7 O at 2.18 to 2.36 Å, where Zr had 7 O at 2.05 to 2.28 Å. At a charge of +1, it has 7 O at 2.18 to 2.32 Å, where Zr had 7 O at 2.05 to 2.28 Å, and one O atom has moved 1.3 Å off its site, and two O have formed a bond of 1.45 Å.", "The defect's own relaxation in DD-RSH-CAM gained 0.05 eV at +1, 0.06 eV at 0 and 0.01 eV at −1.", "The following capture's numbers are only for information, and aren't settled, since one of its two states isn't counted as stable. At a charge of 0 the defect can capture an electron from the conduction-band bottom, which frees 4.90 eV. The atoms then move, by 2.9 amu^½ Å in mass-weighted distance, and give 1.43 eV to phonons, so the emission peaks at 3.47 eV. Of that relaxation, 0.36 eV is the correction for the cell's size, mostly for the ions' polarisation beyond it. The motion and its forces are only those within the cell. By the forces that set off that motion, the phonons' mean energy is 52 meV, and so the Huang–Rhys factor is 28. That makes the band 0.64 eV wide at half its height in the cold, and 0.73 eV at 300 K. The two states' parabolas cross 2.1 eV up, which is the classical barrier to capture without light. Any error in DD-RSH-CAM's gap passes into these energies. This capture is at the level (0/−1), 1.37 eV above the valence-band top and 4.90 eV below the conduction-band bottom. That isn't among the levels above, since the state at a charge of 0 misses being stable by 0.18 eV where it comes nearest. In that state, with one unpaired electron and 77% of the atoms' spin on one O, it has 7 O at 2.17 to 2.36 Å, where Zr had 7 O at 2.05 to 2.28 Å.", "This defect has settled charges or levels only in r²SCAN, so no other functional confirms them.", "Across a series of dopants on Zr's site in this crystal, r²SCAN, HSE06 and DD-RSH-CAM mostly agree on the trend of the levels that all three give as values. Among 13 dopants, 30 pairs of those levels have the same charges and lie at least 5% of the gap apart in some functional, and all three put 29 of these pairs in the same order. That leaves out any level that one of them doesn't settle, on which they may agree less. On whether a dopant can turn positive, negative, both or neither anywhere in the gap, they agree for 10 of the 10 whose stable charges all three give."]}, "run_times": {"this_property": ["Our DFT code, r²SCAN DFPT permittivity and Born charges with their ground state (12 atoms, 72 k-points, further k-points of its own for the field's response): 9 s on 16 vCPUs (Intel Xeon).", "Our DFT code, RPA@r²SCAN dielectric matrix at one q-point with its ground state (12 atoms, 4 k-points, 1,272 empty bands, 150 eV screening cutoff): 15 s on 16 vCPUs (AMD EPYC).", "Our DFT code, DD-RSH-CAM single point (12 atoms, 40 k-points): 30 s on 16 vCPUs (Intel Xeon).", "Our DFT code, DD-RSH-CAM's screened stand-in single point with band energies (12 atoms, 40 k-points, bands at 5 k-points): 45 s on 16 vCPUs (AMD EPYC).", "Our DFT code, r²SCAN single point (12 atoms, 72 k-points): 8 s on 4 vCPUs (AMD EPYC).", "Our DFT code, HSE06 single point with band energies (12 atoms, 40 k-points, bands at 5 k-points): 29 s on 16 vCPUs (AMD EPYC).", "Our DFT code, r²SCAN single point with band energies (12 atoms, 126 k-points, bands at 4 k-points): 7 s on 4 vCPUs (AMD EPYC).", "Our DFT code, r²SCAN DFPT Γ-point phonons, permittivity and Born charges with their ground state (12 atoms, 72 k-points, further k-points of its own for the field's response): 28 s on 16 vCPUs (Intel Xeon).", "pydefect, finite-size charge corrections, 43 runs: 1 to 4 s each on 4 vCPUs (AMD EPYC), summing to 1.7 min.", "Its runs, timed or not, include those on the perfect crystal, and the semilocal search for the defect's structures."]}}